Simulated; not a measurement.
{"formula": "KGaSn2F8", "space_group": "P-1", "property": "refractive index and optical absorption", "method": {"name": "r²SCAN by independent particles, moved to HSE06's gap, without excitons, local fields, phonons or spin–orbit coupling", "program": "dft", "known_error": "In our tests on 54 crystals with direct gaps over 1.2 eV, it missed the refractive index measured below the gap by 3% on average, while Abbe numbers were about a quarter too high, and absorption near the edge was often only half the measured."}, "notes": ["The onsets rest on HSE06's gap, which is too narrow in such halides, and leave out excitons, which lower a real edge and so take back part of that error. In our tests on five, that gap lay from 1.5 eV under the measured edge of absorption to 0.3 above it.", "Coordinates of k are in the reciprocal axes of the conventional cell.", "The remaining notes are on the crystal's structure and ground state.", "The gap of a halide in r²SCAN is typically 25 to 35% too narrow, by our tests."], "caution": "The crystal's structure or ground state is in some doubt; see the notes after the results.", "structure": {"cell": {"a": 5.174, "b": 7.32, "c": 7.414, "alpha": 64.14, "beta": 54.62, "gamma": 74.95}, "sites": [["K", "1a", 0, 0, 0], ["Ga", "1b", 0, 0, 0.5], ["Sn", "2i", 0.4497, 0.4015, 0.2822], ["F", "2i", -0.0807, 0.195, 0.6245], ["F", "2i", 0.1989, 0.8428, 0.6702], ["F", "2i", 0.3871, 0.1445, 0.2361], ["F", "2i", 0.1981, 0.5498, 0.0813]], "relaxed_in": "r²SCAN", "starting_structure": "a calculated one from the Alexandria database"}, "values": {"refractive_index_at_long_wavelengths": 1.61, "electronic_permittivity": 2.58, "refractive_index_at_589_nm": 1.63, "refractive_index_at_589_nm_by_polarisation": {"at 33° from b": 1.61, "at 12° from a": 1.64, "at 49° from c": 1.65}, "birefringence_at_long_wavelengths": 0.029, "birefringence_at_589_nm": 0.034, "abbe_number": 30, "onset_of_direct_absorption_at_1_per_μm_eV": 5.11, "onset_above_band_gap_eV": 0.29, "onset_of_direct_absorption_at_10_per_μm_eV": 5.65, "direct_absorption_at_589_nm_per_μm": 0, "efficiency_of_an_ideal_solar_cell_0.5_μm_thick_by_direct_absorption_percent": 0.0}, "ground_state": {"method": "r²SCAN", "program": "dft", "energy_above_hull_meV_per_atom": 20, "magnetic_order": "none"}, "notes_on_the_results": {"notes": ["Every transition is moved up by 0.73 eV, which makes the least direct gap 4.92 eV, as in HSE06. The band gap in HSE06 is 4.82 eV, and without phonons nothing is absorbed between the two.", "The transition across r²SCAN's least direct gap, at the zone-boundary point k = (0, 0.5, 0), is forbidden or nearly so: its Kane energy 2|p|²/m is under 0.01 eV. The first transition at that point whose mean Kane energy is 1 eV or more lies 1.17 eV higher.", "Some polarisation reaches 1 per μm at 5.09 eV, and at 5.23 eV all of them do, a spread of 0.14 eV. The first polarisation lies at 25° from b and the last at 55° from b, 80° apart.", "Up to 12 eV, the mean ε₂, smoothed by 0.1 eV, has peaks of 3.9 at 6.4 eV, 1.8 at 9.4 eV and 1.4 at 10.7 eV.", "The remaining notes are on the crystal's structure and ground state.", "The crystal's relaxation moved far from the starting structure."]}, "run_times": {"this_property": ["HSE06 single point with band energies (12 atoms, 36 k-points, bands at 7 k-points): 19 s on 16 vCPUs (Intel Xeon).", "r²SCAN single point with independent-particle optics (12 atoms, 96 k-points, 48-point k-mesh for the optics, 95 bands, k·p interpolation between the k-points): 46 s on 4 vCPUs (Intel Xeon).", "r²SCAN single point with independent-particle optics (12 atoms, 96 k-points, 1 k-point for the optics, 24 empty bands): 24 s on 4 vCPUs (Intel Xeon).", "Together these used 9.7 vCPU-minutes."]}}